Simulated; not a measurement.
{"material": "amorphous Lu₂O₃ on InSb", "family": "amorphous insulators on silicon, germanium and other cubic channels", "design": {"channel": "InSb", "host": "Lu", "guest": null, "share": 0.4, "nitrogen": 0}, "what": "one periodic stack of amorphous Lu₂O₃ and InSb(001), with two interfaces", "formula": "In48Lu70O117Sb40", "method": "A stack is periodic, with two abrupt interfaces on InSb(001), and has no native oxide, interlayer, hydrogen or fixed charge. Both of the channel's faces end in In. The insulator has just enough extra anions to take the electrons of the faces' cut bonds. The insulator was melted and quenched between the faces by the learned potential PET-MAD, with every mass set to 25 u, under restraints that keep the channel whole, its back bonds free of anions, the anions apart and the film unpolarised. Then r²SCAN relaxed it for up to about eight steps at one k-point, with the channel's inner planes held, and lined up the two sides by the potentials at their atoms. The insulator's edges are medians over 6 cells of the glass alone, which PET-MAD quenched and r²SCAN relaxed. They are from PBE0 with 1/ε∞ of exact exchange, in one snapshot of PET-MAD's zero-point and 300 K vibrations. The channel's edges are HSE06's at r²SCAN's lattice, with the valence edge raised as spin–orbit coupling raises r²SCAN's. The code is our DFT code, but for the channel's lattice and spin–orbit shift and the glass's ε∞, which are VASP's.", "check_against_measurements": {"summary": "This method failed its check, against internal photoemission from one group on 12 channels and photoemission from seven groups on silicon. Between channels, a change in the insulator's conduction edge over the channel's valence edge was 0.68 eV off (root mean square), where 0.5 was allowed and predicting no change gives 0.70. A change of insulator was 0.69 eV off for electrons, against 0.64, and 0.87 for holes, against 0.92. Without silica, both were about twice as far off as predicting no change. Against internal photoemission, the conduction edges of insulators other than silica lay 0.5 eV too low on silicon, on average, and 0.5 eV too high on germanium. Barriers for holes were 0.7 eV too high on average, and Al₂O₃'s and HfO₂'s on silicon 0.9 to 2.3 eV too high. Nine of the alloy channels weren't compared, SiGe among them. The channel's gap, which the barrier for electrons subtracts, is unchecked, as are the density, the permittivity and the bonds.", "properties": {}}, "caveats": ["The potential feels no long-range field, and it sets where the ions near the interface end up, and so the interface's dipole. Melting eight pairs again in r²SCAN moved their mean barriers by up to 0.7 eV, and the standard errors leave that out.", "A stack has a gap if r²SCAN gives it over 0.3 eV at its one k-point. The others are averaged in, and the mean is unsound if they are the majority.", "By our own rule, a cell is partly crystallised if its cations' strongest Bragg peak is over half a perfect crystal's. Glassy ones have 0.15 to 0.4 of it, and some lie between.", "The hybrid's gaps of these glasses can miss those of real films by about 2 eV either way. Silica's is 9.9 eV against a measured 8.9 (Afanas'ev and Stesmans, 2000)."], "caution": "Some of these results are doubtful; see the notes after them.", "this_stack": {"electron_barrier_ev": 3.0, "hole_barrier_ev": 2.478, "r2scan_gap_at_one_k_point_ev": 1.089}, "mean_of_all_stacks": {"electron_barrier_ev": 2.969, "hole_barrier_ev": 2.509, "percent_with_a_gap": 100.0}, "partly_crystallised": false, "strongest_bragg_peak_of_the_cations": 0.318, "mean_atom_of_the_channel_faces": {"bonds_to_insulator_anions": 2.062, "bonds_to_insulator_cations": 0.375, "bonds_along_the_face": 0.0, "share_with_under_four_bonds": 0.0}, "largest_force_left_ev_angstrom": 0.218, "quench_ps": 13.8, "structure_from_learned_potential": {"lattice_angstrom": [[13.113, 0.0, 0.0], [0.0, 13.113, 0.0], [0.0, 0.0, 33.962]], "sites_fractional": [["In", 0.0379, 0.9913, 0.4848], ["In", 0.2323, 0.239, 0.484], ["In", 0.0137, 0.4623, 0.4718], ["In", 0.2488, 0.7374, 0.4849], ["In", 0.508, 0.9998, 0.4987], ["In", 0.796, 0.2638, 0.4722], ["In", 0.5298, 0.5058, 0.4751], ["In", 0.734, 0.7161, 0.4777], ["Sb", 0.1457, 0.3604, 0.4249], ["Sb", 0.3817, 0.1182, 0.4433], ["Sb", 0.1403, 0.866, 0.4319], ["Sb", 0.3814, 0.6244, 0.4366], ["Sb", 0.6378, 0.3638, 0.4295], ["Sb", 0.8896, 0.1009, 0.4359], ["Sb", 0.6258, 0.8788, 0.4405], ["Sb", 0.8894, 0.6177, 0.4334], ["In", 0.9952, 0.2409, 0.3854], ["In", 0.2575, 0.0075, 0.3872], ["In", 0.0017, 0.7515, 0.3855], ["In", 0.259, 0.5087, 0.3842], ["In", 0.4956, 0.2429, 0.3875], ["In", 0.7481, 0.9968, 0.3869], ["In", 0.503, 0.7563, 0.3876], ["In", 0.7554, 0.5024, 0.3849], ["Sb", 0.125, 0.125, 0.3378], ["Sb", 0.375, 0.375, 0.3378], ["Sb", 0.125, 0.625, 0.3378], ["Sb", 0.375, 0.875, 0.3378], ["Sb", 0.625, 0.125, 0.3378], ["Sb", 0.875, 0.375, 0.3378], ["Sb", 0.625, 0.625, 0.3378], ["Sb", 0.875, 0.875, 0.3378], ["In", 0.0, 0.0, 0.2896], ["In", 0.25, 0.25, 0.2896], ["In", 0.0, 0.5, 0.2896], ["In", 0.25, 0.75, 0.2896], ["In", 0.5, 0.0, 0.2896], ["In", 0.75, 0.25, 0.2896], ["In", 0.5, 0.5, 0.2896], ["In", 0.75, 0.75, 0.2896], ["Sb", 0.125, 0.375, 0.2413], ["Sb", 0.375, 0.125, 0.2413], ["Sb", 0.125, 0.875, 0.2413], ["Sb", 0.375, 0.625, 0.2413], ["Sb", 0.625, 0.375, 0.2413], ["Sb", 0.875, 0.125, 0.2413], ["Sb", 0.625, 0.875, 0.2413], ["Sb", 0.875, 0.625, 0.2413], ["In", 0.0, 0.25, 0.1931], ["In", 0.25, 0.0, 0.1931], ["In", 0.0, 0.75, 0.1931], ["In", 0.25, 0.5, 0.1931], ["In", 0.5, 0.25, 0.1931], ["In", 0.75, 0.0, 0.1931], ["In", 0.5, 0.75, 0.1931], ["In", 0.75, 0.5, 0.1931], ["Sb", 0.125, 0.125, 0.1448], ["Sb", 0.375, 0.375, 0.1448], ["Sb", 0.125, 0.625, 0.1448], ["Sb", 0.375, 0.875, 0.1448], ["Sb", 0.625, 0.125, 0.1448], ["Sb", 0.875, 0.375, 0.1448], ["Sb", 0.625, 0.625, 0.1448], ["Sb", 0.875, 0.875, 0.1448], ["In", 0.9975, 0.001, 0.0964], ["In", 0.2462, 0.2582, 0.098], ["In", 0.9848, 0.5104, 0.0967], ["In", 0.2425, 0.7586, 0.0967], ["In", 0.4898, 0.011, 0.1], ["In", 0.7453, 0.2546, 0.095], ["In", 0.5023, 0.4974, 0.0938], ["In", 0.7539, 0.744, 0.0972], ["Sb", 0.1166, 0.3872, 0.0525], ["Sb", 0.3551, 0.119, 0.0527], ["Sb", 0.115, 0.8791, 0.0442], ["Sb", 0.3703, 0.6364, 0.0505], ["Sb", 0.6126, 0.3607, 0.0425], ["Sb", 0.8701, 0.1225, 0.047], ["Sb", 0.6165, 0.8762, 0.0587], ["Sb", 0.863, 0.625, 0.0405], ["In", 0.0431, 0.2147, 0.0134], ["In", 0.239, 0.0039, 0.9953], ["In", 0.9992, 0.7507, 0.9951], ["In", 0.2119, 0.5447, 0.0083], ["In", 0.482, 0.2094, 0.9983], ["In", 0.7109, 0.0093, 0.009], ["In", 0.4592, 0.8022, 0.0118], ["In", 0.7298, 0.4979, 0.9947], ["O", 0.3737, 0.8668, 0.8812], ["Lu", 0.0154, 0.8448, 0.8767], ["Lu", 0.4353, 0.9415, 0.9316], ["Lu", 0.3108, 0.2735, 0.5903], ["Lu", 0.5895, 0.654, 0.6345], ["O", 0.6459, 0.2023, 0.5969], ["O", 0.3621, 0.7207, 0.7591], ["Lu", 0.7059, 0.8998, 0.6708], ["Lu", 0.4847, 0.3109, 0.784], ["Lu", 0.6858, 0.9009, 0.575], ["O", 0.1116, 0.7062, 0.5165], ["Lu", 0.1774, 0.2852, 0.837], ["Lu", 0.7153, 0.582, 0.557], ["Lu", 0.5616, 0.4359, 0.7001], ["O", 0.3164, 0.3002, 0.8027], ["Lu", 0.586, 0.289, 0.5373], ["Lu", 0.0804, 0.2105, 0.7467], ["O", 0.0807, 0.9895, 0.8596], ["Lu", 0.0359, 0.3687, 0.9003], ["O", 0.427, 0.9009, 0.7269], ["O", 0.4533, 0.1876, 0.7415], ["Lu", 0.2488, 0.4024, 0.7538], ["Lu", 0.1425, 0.432, 0.5787], ["O", 0.8339, 0.9352, 0.7061], ["O", 0.5797, 0.5322, 0.9747], ["Lu", 0.1118, 0.4072, 0.6695], ["Lu", 0.4652, 0.9532, 0.6655], ["Lu", 0.7214, 0.7072, 0.7359], ["Lu", 0.5087, 0.1176, 0.5964], ["O", 0.9525, 0.8534, 0.8115], ["O", 0.1124, 0.3479, 0.7819], ["O", 0.6176, 0.5443, 0.8908], ["O", 0.798, 0.7188, 0.8592], ["Lu", 0.0706, 0.7053, 0.643], ["Lu", 0.961, 0.4063, 0.806], ["O", 0.7222, 0.8326, 0.7835], ["O", 0.3082, 0.4551, 0.5923], ["Lu", 0.9778, 0.5794, 0.7242], ["Lu", 0.4427, 0.57, 0.7708], ["O", 0.8043, 0.8742, 0.6205], ["O", 0.951, 0.5074, 0.9179], ["Lu", 0.1425, 0.8129, 0.5605], ["O", 0.1594, 0.1448, 0.9851], ["Lu", 0.0521, 0.9989, 0.7952], ["O", 0.0576, 0.96, 0.5477], ["O", 0.207, 0.2941, 0.7073], ["Lu", 0.7985, 0.1779, 0.7896], ["O", 0.9277, 0.6267, 0.6579], ["O", 0.7478, 0.431, 0.935], ["Lu", 0.1477, 0.5878, 0.8303], ["Lu", 0.8232, 0.7134, 0.622], ["Lu", 0.5647, 0.6583, 0.9378], ["O", 0.482, 0.1601, 0.8263], ["Lu", 0.8645, 0.4766, 0.6372], ["O", 0.6156, 0.2627, 0.9061], ["O", 0.2967, 0.9614, 0.8076], ["O", 0.9012, 0.0723, 0.8178], ["O", 0.3079, 0.0174, 0.6815], ["O", 0.7218, 0.691, 0.9348], ["O", 0.731, 0.5709, 0.6212], ["O", 0.5314, 0.4613, 0.8076], ["Lu", 0.9022, 0.3685, 0.5552], ["Lu", 0.777, 0.3155, 0.8783], ["O", 0.1304, 0.1484, 0.8074], ["Lu", 0.1141, 0.1368, 0.5538], ["O", 0.995, 0.7384, 0.5863], ["Lu", 0.0484, 0.6314, 0.9187], ["Lu", 0.6553, 0.3537, 0.6245], ["Lu", 0.3052, 0.465, 0.9163], ["O", 0.8089, 0.1633, 0.8999], ["O", 0.2978, 0.8138, 0.5361], ["Lu", 0.9667, 0.6391, 0.5385], ["O", 0.8681, 0.5284, 0.5698], ["Lu", 0.4576, 0.7434, 0.7081], ["Lu", 0.7972, 0.1598, 0.5803], ["O", 0.5607, 0.2869, 0.6711], ["O", 0.8463, 0.4635, 0.7601], ["O", 0.2588, 0.7154, 0.8368], ["O", 0.0938, 0.0769, 0.6153], ["O", 0.6865, 0.0458, 0.7982], ["O", 0.7326, 0.9636, 0.9516], ["Lu", 0.8508, 0.341, 0.717], ["Lu", 0.7089, 0.456, 0.7959], ["Lu", 0.9856, 0.8468, 0.717], ["Lu", 0.0076, 0.2212, 0.6276], ["O", 0.1215, 0.8937, 0.7502], ["Lu", 0.5704, 0.0169, 0.8415], ["O", 0.6096, 0.8171, 0.7184], ["Lu", 0.887, 0.0893, 0.6981], ["O", 0.0441, 0.4871, 0.5324], ["Lu", 0.8096, 0.9354, 0.8247], ["O", 0.9596, 0.441, 0.6899], ["Lu", 0.6479, 0.7503, 0.828], ["O", 0.8847, 0.9425, 0.8844], ["Lu", 0.4859, 0.5394, 0.8592], ["O", 0.4923, 0.6757, 0.8239], ["Lu", 0.6064, 0.1903, 0.7142], ["O", 0.1953, 0.5815, 0.8967], ["O", 0.5292, 0.0588, 0.9016], ["O", 0.4114, 0.6118, 0.9086], ["Lu", 0.3795, 0.8082, 0.8131], ["O", 0.2156, 0.746, 0.6109], ["O", 0.376, 0.9225, 0.9906], ["O", 0.2723, 0.1241, 0.5683], ["O", 0.6792, 0.8974, 0.8657], ["O", 0.2461, 0.1104, 0.7465], ["O", 0.7208, 0.7304, 0.6702], ["Lu", 0.7955, 0.5705, 0.8972], ["O", 0.7222, 0.293, 0.8214], ["O", 0.4722, 0.2962, 0.5841], ["Lu", 0.2866, 0.7247, 0.8957], ["O", 0.3285, 0.6464, 0.6852], ["O", 0.9508, 0.7667, 0.935], ["Lu", 0.2282, 0.1896, 0.9283], ["O", 0.7539, 0.2594, 0.531], ["O", 0.5364, 0.8919, 0.5427], ["O", 0.8951, 0.3748, 0.4913], ["O", 0.0234, 0.6826, 0.8578], ["O", 0.5323, 0.1261, 0.5342], ["O", 0.2099, 0.3411, 0.9], ["O", 0.1649, 0.8297, 0.9033], ["O", 0.4859, 0.7942, 0.6486], ["Lu", 0.236, 0.9689, 0.8749], ["O", 0.1677, 0.297, 0.6227], ["O", 0.07, 0.2013, 0.9069], ["O", 0.289, 0.1508, 0.8675], ["O", 0.6355, 0.6037, 0.5007], ["O", 0.7364, 0.4138, 0.6786], ["O", 0.8166, 0.3238, 0.6098], ["O", 0.2726, 0.5461, 0.7846], ["Lu", 0.9051, 0.6926, 0.809], ["O", 0.5087, 0.8035, 0.9525], ["O", 0.0033, 0.3937, 0.6108], ["O", 0.9656, 0.2114, 0.5652], ["O", 0.1962, 0.2994, 0.5402], ["O", 0.8876, 0.7129, 0.7433], ["Lu", 0.2679, 0.9537, 0.7379], ["O", 0.0109, 0.8618, 0.6549], ["O", 0.9823, 0.2357, 0.6902], ["O", 0.5221, 0.8911, 0.8092], ["O", 0.2782, 0.0231, 0.9328], ["O", 0.2935, 0.4512, 0.9738], ["Lu", 0.584, 0.4125, 0.9305], ["O", 0.3701, 0.1659, 0.6366], ["O", 0.8117, 0.4718, 0.8465], ["O", 0.8856, 0.0978, 0.6341], ["O", 0.7723, 0.1821, 0.7248], ["O", 0.3971, 0.2224, 0.9459], ["O", 0.1535, 0.5057, 0.7178], ["Lu", 0.3222, 0.1277, 0.8032], ["O", 0.108, 0.6382, 0.9785], ["O", 0.6235, 0.3382, 0.7497], ["Lu", 0.2999, 0.6096, 0.6253], ["Lu", 0.9436, 0.9607, 0.6051], ["O", 0.5972, 0.0262, 0.7006], ["O", 0.6168, 0.1271, 0.9851], ["O", 0.5364, 0.4901, 0.6399], ["O", 0.4448, 0.6422, 0.5915], ["O", 0.7056, 0.6245, 0.7912], ["O", 0.4479, 0.3962, 0.891], ["Lu", 0.2237, 0.6475, 0.732], ["O", 0.3912, 0.9574, 0.6071], ["O", 0.6655, 0.733, 0.5867], ["O", 0.8079, 0.0058, 0.5623], ["Lu", 0.5944, 0.9383, 0.7554], ["O", 0.6037, 0.9786, 0.6218], ["Lu", 0.2595, 0.0438, 0.6217], ["O", 0.1228, 0.1233, 0.4922], ["Lu", 0.7803, 0.8387, 0.9147], ["Lu", 0.4238, 0.8149, 0.5779], ["Lu", 0.468, 0.4706, 0.5785], ["O", 0.4762, 0.4112, 0.5181], ["Lu", 0.9538, 0.1126, 0.8771], ["O", 0.5503, 0.6052, 0.7228], ["Lu", 0.4578, 0.2209, 0.887], ["O", 0.0841, 0.7055, 0.708], ["O", 0.8185, 0.7035, 0.5297], ["Lu", 0.6746, 0.108, 0.9269], ["O", 0.0898, 0.4357, 0.8488], ["O", 0.4194, 0.4224, 0.7396], ["Lu", 0.3299, 0.1831, 0.6996], ["O", 0.9998, 0.0623, 0.7404], ["O", 0.6358, 0.4333, 0.5674], ["O", 0.1464, 0.5433, 0.6308], ["O", 0.9352, 0.2967, 0.8592], ["O", 0.9249, 0.2716, 0.7699], ["O", 0.0175, 0.5754, 0.7882]]}, "structure_after_r2scan": {"lattice_angstrom": [[13.113, 0.0, 0.0], [0.0, 13.113, 0.0], [0.0, 0.0, 33.962]], "sites_fractional": [["In", 0.0392, 0.9959, 0.4848], ["In", 0.2341, 0.2436, 0.485], ["In", 0.0138, 0.4688, 0.4719], ["In", 0.2502, 0.7404, 0.485], ["In", 0.5093, 0.0069, 0.4998], ["In", 0.7972, 0.268, 0.4725], ["In", 0.5329, 0.5104, 0.4753], ["In", 0.7363, 0.7203, 0.4765], ["Sb", 0.1456, 0.3636, 0.4255], ["Sb", 0.3815, 0.121, 0.4437], ["Sb", 0.1407, 0.868, 0.4319], ["Sb", 0.3822, 0.6256, 0.4365], ["Sb", 0.6382, 0.3665, 0.4296], ["Sb", 0.8897, 0.104, 0.4361], ["Sb", 0.6255, 0.8821, 0.4409], ["Sb", 0.8894, 0.6198, 0.4322], ["In", 0.997, 0.2428, 0.3859], ["In", 0.2583, 0.0086, 0.3878], ["In", 0.0033, 0.7533, 0.3854], ["In", 0.2596, 0.5092, 0.3844], ["In", 0.4965, 0.244, 0.388], ["In", 0.7485, 0.9972, 0.3874], ["In", 0.5044, 0.7582, 0.3882], ["In", 0.756, 0.503, 0.3846], ["Sb", 0.125, 0.125, 0.3378], ["Sb", 0.375, 0.375, 0.3378], ["Sb", 0.125, 0.625, 0.3378], ["Sb", 0.375, 0.875, 0.3378], ["Sb", 0.625, 0.125, 0.3378], ["Sb", 0.875, 0.375, 0.3378], ["Sb", 0.625, 0.625, 0.3378], ["Sb", 0.875, 0.875, 0.3378], ["In", 0.0, 0.0, 0.2896], ["In", 0.25, 0.25, 0.2896], ["In", 0.0, 0.5, 0.2896], ["In", 0.25, 0.75, 0.2896], ["In", 0.5, 0.0, 0.2896], ["In", 0.75, 0.25, 0.2896], ["In", 0.5, 0.5, 0.2896], ["In", 0.75, 0.75, 0.2896], ["Sb", 0.125, 0.375, 0.2413], ["Sb", 0.375, 0.125, 0.2413], ["Sb", 0.125, 0.875, 0.2413], ["Sb", 0.375, 0.625, 0.2413], ["Sb", 0.625, 0.375, 0.2413], ["Sb", 0.875, 0.125, 0.2413], ["Sb", 0.625, 0.875, 0.2413], ["Sb", 0.875, 0.625, 0.2413], ["In", 0.0, 0.25, 0.1931], ["In", 0.25, 0.0, 0.1931], ["In", 0.0, 0.75, 0.1931], ["In", 0.25, 0.5, 0.1931], ["In", 0.5, 0.25, 0.1931], ["In", 0.75, 0.0, 0.1931], ["In", 0.5, 0.75, 0.1931], ["In", 0.75, 0.5, 0.1931], ["Sb", 0.125, 0.125, 0.1448], ["Sb", 0.375, 0.375, 0.1448], ["Sb", 0.125, 0.625, 0.1448], ["Sb", 0.375, 0.875, 0.1448], ["Sb", 0.625, 0.125, 0.1448], ["Sb", 0.875, 0.375, 0.1448], ["Sb", 0.625, 0.625, 0.1448], ["Sb", 0.875, 0.875, 0.1448], ["In", 0.9959, 0.0045, 0.0955], ["In", 0.2391, 0.2631, 0.0961], ["In", 0.9883, 0.5051, 0.0949], ["In", 0.2438, 0.7564, 0.0967], ["In", 0.4921, 0.0093, 0.1], ["In", 0.7484, 0.2526, 0.0942], ["In", 0.5012, 0.4983, 0.0938], ["In", 0.7546, 0.7434, 0.0972], ["Sb", 0.1024, 0.3741, 0.0459], ["Sb", 0.3548, 0.1197, 0.0548], ["Sb", 0.1171, 0.8798, 0.0453], ["Sb", 0.3676, 0.6324, 0.0491], ["Sb", 0.6125, 0.3607, 0.043], ["Sb", 0.8763, 0.1273, 0.0432], ["Sb", 0.6172, 0.8738, 0.0581], ["Sb", 0.8637, 0.6243, 0.0407], ["In", 0.0329, 0.2099, 0.9926], ["In", 0.2432, 0.002, 0.9968], ["In", 1.0, 0.7516, 0.9965], ["In", 0.2046, 0.5377, 0.0092], ["In", 0.4812, 0.2122, 0.0005], ["In", 0.7123, 0.0134, 0.011], ["In", 0.4589, 0.8001, 0.0119], ["In", 0.7314, 0.495, 0.9948], ["O", 0.3759, 0.8711, 0.8824], ["Lu", 0.0173, 0.8546, 0.8795], ["Lu", 0.4382, 0.9455, 0.9328], ["Lu", 0.3113, 0.2786, 0.5915], ["Lu", 0.5915, 0.6603, 0.6353], ["O", 0.6482, 0.2119, 0.5965], ["O", 0.3622, 0.7302, 0.7601], ["Lu", 0.7066, 0.9076, 0.6723], ["Lu", 0.4848, 0.3176, 0.7843], ["Lu", 0.6855, 0.9092, 0.5763], ["O", 0.1134, 0.7111, 0.5162], ["Lu", 0.179, 0.3, 0.8361], ["Lu", 0.7174, 0.5893, 0.5573], ["Lu", 0.5635, 0.4447, 0.7007], ["O", 0.3176, 0.3086, 0.8029], ["Lu", 0.5882, 0.2973, 0.5375], ["Lu", 0.0804, 0.2207, 0.7477], ["O", 0.0816, 0.0041, 0.8644], ["Lu", 0.0341, 0.3782, 0.9041], ["O", 0.4303, 0.9115, 0.7276], ["O", 0.4558, 0.1963, 0.7413], ["Lu", 0.2512, 0.4117, 0.7538], ["Lu", 0.1436, 0.4379, 0.5791], ["O", 0.8369, 0.9425, 0.7062], ["O", 0.5814, 0.5329, 0.9757], ["Lu", 0.1127, 0.4144, 0.6703], ["Lu", 0.4647, 0.9618, 0.6655], ["Lu", 0.7247, 0.7152, 0.7378], ["Lu", 0.5122, 0.1292, 0.5973], ["O", 0.9558, 0.8646, 0.8145], ["O", 0.1133, 0.3595, 0.7823], ["O", 0.6185, 0.5487, 0.8913], ["O", 0.7993, 0.7227, 0.8602], ["Lu", 0.0727, 0.7119, 0.6433], ["Lu", 0.9605, 0.4158, 0.8077], ["O", 0.7268, 0.8383, 0.7854], ["O", 0.3089, 0.4606, 0.5922], ["Lu", 0.981, 0.5864, 0.7253], ["Lu", 0.4448, 0.5781, 0.7715], ["O", 0.8034, 0.8826, 0.6216], ["O", 0.9496, 0.5159, 0.9188], ["Lu", 0.1443, 0.8188, 0.5604], ["O", 0.1744, 0.1444, 0.9882], ["Lu", 0.0535, 0.0095, 0.7979], ["O", 0.0597, 0.9655, 0.5467], ["O", 0.2082, 0.3014, 0.7083], ["Lu", 0.803, 0.1837, 0.791], ["O", 0.9314, 0.6332, 0.6584], ["O", 0.7482, 0.4324, 0.9346], ["Lu", 0.1492, 0.5945, 0.8313], ["Lu", 0.8248, 0.7215, 0.6243], ["Lu", 0.5662, 0.6593, 0.939], ["O", 0.4805, 0.1661, 0.8272], ["Lu", 0.867, 0.4829, 0.6377], ["O", 0.616, 0.2663, 0.9074], ["O", 0.2942, 0.9674, 0.8094], ["O", 0.9036, 0.0815, 0.822], ["O", 0.3056, 0.0238, 0.6826], ["O", 0.7228, 0.6944, 0.936], ["O", 0.7335, 0.5783, 0.6216], ["O", 0.5319, 0.4677, 0.8082], ["Lu", 0.9036, 0.3744, 0.5552], ["Lu", 0.779, 0.3185, 0.8803], ["O", 0.1341, 0.1594, 0.8093], ["Lu", 0.1137, 0.1414, 0.5537], ["O", 0.9988, 0.7471, 0.5863], ["Lu", 0.0491, 0.6383, 0.9194], ["Lu", 0.6583, 0.3631, 0.6248], ["Lu", 0.302, 0.4672, 0.916], ["O", 0.8054, 0.1655, 0.9014], ["O", 0.3004, 0.8167, 0.5354], ["Lu", 0.9685, 0.6448, 0.5395], ["O", 0.8701, 0.5349, 0.5697], ["Lu", 0.46, 0.7528, 0.7091], ["Lu", 0.7992, 0.1662, 0.5808], ["O", 0.5631, 0.2949, 0.6711], ["O", 0.847, 0.4721, 0.7613], ["O", 0.2626, 0.7187, 0.8393], ["O", 0.0919, 0.0804, 0.6147], ["O", 0.6895, 0.0519, 0.8], ["O", 0.7279, 0.966, 0.9533], ["Lu", 0.8507, 0.35, 0.7185], ["Lu", 0.7093, 0.4617, 0.7968], ["Lu", 0.9869, 0.8543, 0.7179], ["Lu", 0.0097, 0.2277, 0.6284], ["O", 0.1203, 0.9049, 0.7516], ["Lu", 0.5722, 0.0219, 0.8424], ["O", 0.6124, 0.8242, 0.7202], ["Lu", 0.8879, 0.0977, 0.6993], ["O", 0.0458, 0.4921, 0.5318], ["Lu", 0.8108, 0.9438, 0.8272], ["O", 0.9606, 0.448, 0.691], ["Lu", 0.6496, 0.7556, 0.8292], ["O", 0.8847, 0.9501, 0.8876], ["Lu", 0.4858, 0.5448, 0.86], ["O", 0.4934, 0.6817, 0.825], ["Lu", 0.6082, 0.1988, 0.7145], ["O", 0.1954, 0.5858, 0.8979], ["O", 0.5286, 0.0644, 0.9024], ["O", 0.4106, 0.6113, 0.9107], ["Lu", 0.3804, 0.8135, 0.815], ["O", 0.217, 0.7512, 0.6107], ["O", 0.3809, 0.9247, 0.9923], ["O", 0.2718, 0.13, 0.5689], ["O", 0.6801, 0.9032, 0.8676], ["O", 0.2478, 0.1173, 0.748], ["O", 0.7222, 0.738, 0.6715], ["Lu", 0.7952, 0.575, 0.8975], ["O", 0.726, 0.2978, 0.8229], ["O", 0.4729, 0.3034, 0.5841], ["Lu", 0.2891, 0.7292, 0.8983], ["O", 0.3296, 0.656, 0.6855], ["O", 0.9524, 0.7738, 0.9365], ["Lu", 0.2378, 0.1945, 0.9322], ["O", 0.7555, 0.2653, 0.5306], ["O", 0.536, 0.8988, 0.543], ["O", 0.8959, 0.3796, 0.4906], ["O", 0.0271, 0.6928, 0.8588], ["O", 0.5341, 0.1335, 0.5344], ["O", 0.2019, 0.3386, 0.901], ["O", 0.1674, 0.8363, 0.9048], ["O", 0.4908, 0.8023, 0.6496], ["Lu", 0.2389, 0.9748, 0.8767], ["O", 0.1695, 0.3024, 0.6236], ["O", 0.0441, 0.2158, 0.9302], ["O", 0.2896, 0.1547, 0.8705], ["O", 0.6394, 0.6083, 0.4996], ["O", 0.739, 0.4208, 0.6788], ["O", 0.8181, 0.3318, 0.609], ["O", 0.2734, 0.5546, 0.7851], ["Lu", 0.91, 0.7042, 0.8105], ["O", 0.5049, 0.8029, 0.9524], ["O", 0.0052, 0.4, 0.6112], ["O", 0.9663, 0.2179, 0.5655], ["O", 0.1966, 0.3045, 0.5404], ["O", 0.8913, 0.722, 0.7444], ["Lu", 0.269, 0.9601, 0.7397], ["O", 0.0106, 0.868, 0.6552], ["O", 0.9846, 0.2425, 0.6912], ["O", 0.523, 0.8974, 0.8101], ["O", 0.284, 0.0263, 0.9346], ["O", 0.2863, 0.4478, 0.9729], ["Lu", 0.582, 0.4151, 0.9306], ["O", 0.3733, 0.1692, 0.6372], ["O", 0.8153, 0.4738, 0.8474], ["O", 0.8866, 0.105, 0.6347], ["O", 0.774, 0.1898, 0.7264], ["O", 0.3978, 0.2265, 0.9474], ["O", 0.154, 0.5146, 0.7182], ["Lu", 0.3193, 0.134, 0.8055], ["O", 0.1092, 0.6409, 0.9791], ["O", 0.626, 0.3473, 0.7504], ["Lu", 0.3007, 0.6161, 0.626], ["Lu", 0.9452, 0.9672, 0.6064], ["O", 0.5999, 0.034, 0.7011], ["O", 0.6147, 0.1293, 0.9871], ["O", 0.539, 0.497, 0.6401], ["O", 0.4449, 0.6479, 0.5921], ["O", 0.7027, 0.6296, 0.7918], ["O", 0.4461, 0.3981, 0.8912], ["Lu", 0.2257, 0.6562, 0.7322], ["O", 0.3848, 0.9568, 0.6083], ["O", 0.6666, 0.7401, 0.5867], ["O", 0.8083, 0.012, 0.5625], ["Lu", 0.5941, 0.9465, 0.756], ["O", 0.6014, 0.9894, 0.6219], ["Lu", 0.2586, 0.049, 0.6226], ["O", 0.1238, 0.1281, 0.4915], ["Lu", 0.7801, 0.8434, 0.9166], ["Lu", 0.4248, 0.8193, 0.5785], ["Lu", 0.4684, 0.4775, 0.5791], ["O", 0.4769, 0.4183, 0.5181], ["Lu", 0.9518, 0.1189, 0.882], ["O", 0.5497, 0.6124, 0.7225], ["Lu", 0.4589, 0.2235, 0.8875], ["O", 0.0861, 0.7148, 0.7084], ["O", 0.8222, 0.7068, 0.5273], ["Lu", 0.6717, 0.1115, 0.929], ["O", 0.0882, 0.4451, 0.8507], ["O", 0.4207, 0.4304, 0.7402], ["Lu", 0.3303, 0.1891, 0.7006], ["O", 0.9962, 0.0741, 0.7442], ["O", 0.6367, 0.442, 0.567], ["O", 0.1482, 0.5496, 0.6314], ["O", 0.9432, 0.2953, 0.8636], ["O", 0.9271, 0.2812, 0.7719], ["O", 0.0192, 0.5839, 0.7894]]}, "definitions": "The barrier for holes is the channel's valence edge less the insulator's, and that for electrons is the insulator's conduction edge less the channel's. By our own rule, the glass's valence edge passes over one filled level for every 20 anions, which in oxides usually puts it 0.2 to 0.7 eV under the highest, and with nitrogen can put it further. Its conduction edge passes over up to as many empty levels that are spread over fewer than ten atoms.", "notes_on_the_results": {"caveats": ["The channel has next to no gap in this calculation, and any that the real one has would lower the barrier for electrons."]}, "run_times": ["r²SCAN and HSE06 on the channel's crystal in our DFT code (8 atoms): 59 s on 16 vCPUs (AMD EPYC).", "melt, quench and vibrations of the glass with PET-MAD, 6 runs (100 atoms): 776 to 1,995 s each on 4 vCPUs (AMD EPYC, Intel Xeon).", "r²SCAN relaxation of the glass in our DFT code, 6 runs (100 atoms): 135 to 831 s each on 16 vCPUs (AMD EPYC).", "levels of the glass in our DFT code, once with HSE06 and twice with dielectric-dependent PBE0, 6 runs (100 atoms): 531 to 915 s each on 16 vCPUs (AMD EPYC, Intel Xeon).", "melt and quench of the insulator on the channel with PET-MAD, 10 runs (275 atoms): 845 to 1,840 s each on 16 vCPUs (AMD EPYC, Intel Xeon).", "r²SCAN relaxation of the stack in our DFT code, 10 runs (275 atoms): 967 to 2,506 s each on 16 vCPUs (AMD EPYC, Intel Xeon)."]}